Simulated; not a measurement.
{"guest": "Zn", "face": "ε-TaN(10-11)", "about": "Zn in place of N, from the face inwards. That bears on whether it gathers at the face of a growing film of TaN, or is buried in it. The face was cut from the crystal with a = 5.21, c = 2.91 Å, with N outermost.", "method": "Plane-wave PAW DFT in VASP 6.6.1, with its usual datasets at 450 eV. rev-vdW-DF2 made the structures, from the proposals of the learned potential PET-MAD. RPBE, BEEF-vdW and r²SCAN+rVV10 are single points on those, with all lengths scaled to each one's own lattice. The face is an ideal one, in a small cell with no other defect, and energies are electronic unless they say otherwise. The slab is Ta45N45, 11.6 Å thick with its lowest 33 atoms held, in a cell of 0.84 nm² by 25.2 Å. Its k-mesh is 2×2 shifted for structures and 4×4 shifted for energies, which are extrapolated from a Gaussian smearing of 0.2 eV, and have a dipole correction. The slab's runs have no spin, and each state was tested for a magnet from one start in rev-vdW-DF2. Against rev-vdW-DF2's, lengths are +0.8% in RPBE, +0.4% in BEEF-vdW, -0.2% in r²SCAN+rVV10. The guest is counted from solid Zn, and the atom that it replaces from NH3 less 3/2 H2, in the gas, which needn't be in equilibrium with this compound.", "search": "One N atom was replaced in each of 4 of its planes. At each site, PET-MAD relaxed 32 starts up to 1.5 Å off the site, and DFT the lowest one or two that stayed within 2.4 Å of it and left the other atoms on theirs. Any structure in which whole planes of the film had slid was set aside, even if lower, since these values are for the unfaulted film. The guest may be lower between the atoms, on top of the face, or where a neighbour has filled the site, none of which is sought here, and nor is any barrier.", "known_errors": ["Our check against measurements, mostly quoted ones, had only lone atoms in pure metals, with no halogen and only two on a lattice site. It added the interstitials' zero-point energies. For the deepest H's energy against the enthalpy of solution in the bulk, in 14 cases (H), rev-vdW-DF2 was off by a mean 0.11 eV (24% of their mean size), and by 21% in the changes between them, which met our mark. The first figure is 42% in RPBE, 52% in BEEF-vdW and 23% in r²SCAN+rVV10. For the face's state against the deepest, beside the enthalpy of segregation, in 15 cases (C, S, Si and H), rev-vdW-DF2 was off by a mean 0.29 eV (23% of their mean size), and by 56% in the changes between them, which missed our mark. The first figure is 25% in RPBE, 25% in BEEF-vdW and 30% in r²SCAN+rVV10. Those on a lattice site were off by 0.70 eV (50%) and 0.75 eV (79%), against measurements that we had marked beforehand as weak.", "In random samples, the differences between a case's states and tops moved by a mean 0.01 eV (1% of their mean size) and at most 0.10 eV, in 174 cases, with two more k-points each way in rev-vdW-DF2. Lone atoms' formation energies then moved by a mean 0.01 eV (1% of their mean size) and at most 0.14 eV, in 171 cases. The Bader charges' grid wasn't tested.", "Our DFT code, a second code with its own datasets, differed on the energies between states and tops by a mean 0.02 eV (1% of their mean size) and at most 0.14 eV, in 122 cases, and in r²SCAN+rVV10 by a mean 0.02 eV (1% of their mean size) and at most 0.15 eV, in 122 cases. It didn't repeat the formation energies.", "On lattice sites, a larger slab moved those differences in rev-vdW-DF2 by a mean 0.11 eV (13% of their mean size) and at most 0.53 eV, in 18 cases, and the formation energies by a mean 0.09 eV (5% of their mean size) and at most 0.59 eV, in 20 cases.", "Between the atoms, a larger slab moved those differences in rev-vdW-DF2 by a mean 0.08 eV (4% of their mean size) and at most 0.37 eV, in 9 cases, and the formation energies by a mean 0.05 eV (4% of their mean size) and at most 0.20 eV, in 9 cases.", "With three times the starts, on the same potential, 1 of 119 states and 1 of 15 tops were new or over 0.05 eV lower."], "sites": [{"site_under_the_outermost_atoms_Å": 0.0, "the_guest_lies": "beside or over the vacancy, rather than in it", "formation_energy_eV": {"rev-vdW-DF2": 2.06, "RPBE": 1.63, "BEEF-vdW": 1.82, "r²SCAN+rVV10": 2.31, "range": "0.68 eV, 35% of their mean size", "signs": "agree"}, "energy_over_that_at_4.8_Å_eV": {"rev-vdW-DF2": -5.38, "RPBE": -5.19, "BEEF-vdW": -5.46, "r²SCAN+rVV10": -5.42, "range": "0.27 eV, 5% of their mean size", "signs": "agree"}, "in_rev-vdW-DF2": {"move_off_the_site_Å": 1.22, "height_over_the_clean_face's_outermost_atoms_Å": 1.16, "nearest_neighbours_Å": {"Ta": [2.66, 2.81, 2.95], "N": [3.02]}, "bader_charge_e": -0.24, "largest_move_of_a_film_atom_Å": 0.12, "it_and_its_neighbours_Å": "Zn 0.00 0.00 1.16; Ta 1.69 0.23 -0.89; Ta -0.19 -2.20 -0.58; Ta -1.61 0.17 -1.31; N -0.87 2.09 -0.84"}}, {"site_under_the_outermost_atoms_Å": 0.8, "the_guest_lies": "beside or over the vacancy, rather than in it", "formation_energy_eV": {"rev-vdW-DF2": 1.55, "RPBE": 1.05, "BEEF-vdW": 1.32, "r²SCAN+rVV10": 1.64, "range": "0.59 eV, 42% of their mean size", "signs": "agree"}, "energy_over_that_at_4.8_Å_eV": {"rev-vdW-DF2": -5.89, "RPBE": -5.78, "BEEF-vdW": -5.96, "r²SCAN+rVV10": -6.1, "range": "0.32 eV, 5% of their mean size", "signs": "agree"}, "in_rev-vdW-DF2": {"move_off_the_site_Å": 1.66, "height_over_the_clean_face's_outermost_atoms_Å": 0.71, "nearest_neighbours_Å": {"N": [2.19], "Ta": [2.65, 2.76]}, "bader_charge_e": -0.16, "largest_move_of_a_film_atom_Å": 0.15, "it_and_its_neighbours_Å": "Zn 0.00 0.00 0.71; N 0.45 -2.02 0.01; Ta 1.35 1.94 -0.50; Ta -1.08 -1.52 -1.33"}}, {"site_under_the_outermost_atoms_Å": 2.4, "the_guest_lies": "in the site", "formation_energy_eV": {"rev-vdW-DF2": 6.46, "RPBE": 5.95, "BEEF-vdW": 6.32, "r²SCAN+rVV10": 6.69, "range": "0.74 eV, 12% of their mean size", "signs": "agree"}, "energy_over_that_at_4.8_Å_eV": {"rev-vdW-DF2": -0.98, "RPBE": -0.88, "BEEF-vdW": -0.96, "r²SCAN+rVV10": -1.05, "range": "0.17 eV, 18% of their mean size", "signs": "agree"}, "in_rev-vdW-DF2": {"move_off_the_site_Å": 0.37, "height_over_the_clean_face's_outermost_atoms_Å": -2.07, "nearest_neighbours_Å": {"N": [2.3], "Ta": [2.34, 2.34, 2.38, 2.47, 2.48, 2.86]}, "bader_charge_e": -0.59, "largest_move_of_a_film_atom_Å": 0.55, "it_and_its_neighbours_Å": "Zn 0.00 0.00 -2.07; N 0.51 0.80 0.02; Ta 1.73 0.54 -3.54; Ta 0.60 -1.22 -0.16; Ta -1.13 1.83 -1.06; Ta -0.33 -2.33 -2.82; Ta -1.85 0.32 -3.69; Ta 2.13 1.55 -0.97"}}, {"site_under_the_outermost_atoms_Å": 4.8, "the_guest_lies": "in the site", "formation_energy_eV": {"rev-vdW-DF2": 7.44, "RPBE": 6.82, "BEEF-vdW": 7.28, "r²SCAN+rVV10": 7.73, "range": "0.91 eV, 12% of their mean size", "signs": "agree"}, "in_rev-vdW-DF2": {"move_off_the_site_Å": 0.17, "height_over_the_clean_face's_outermost_atoms_Å": -4.68, "nearest_neighbours_Å": {"Ta": [2.29, 2.35, 2.36, 2.39, 2.41]}, "bader_charge_e": -0.81, "largest_move_of_a_film_atom_Å": 0.31, "it_and_its_neighbours_Å": "Zn 0.00 0.00 -4.68; Ta 1.79 0.65 -5.96; Ta -1.00 1.82 -3.58; Ta 0.62 -1.04 -2.66; Ta -0.28 -2.30 -5.28; Ta -1.83 0.45 -6.19"}}], "doubts": ["Some of these results are doubtful; see the notes after them."], "notes_on_the_results": {"doubts": ["The state at 0.0 Å isn't the lowest that was found. A structure with the guest over 2.4 Å from the site lies 0.16 eV lower, in rev-vdW-DF2 on the structures' mesh, and such structures weren't sought for themselves."]}, "run_times": ["rev-vdW-DF2 single points on a crystal at several volumes in VASP, 2 runs (2 to 6 atoms): 471 to 472 s each on 16 vCPUs (AMD EPYC).", "RPBE single points on a crystal at several volumes in VASP, 2 runs (2 to 6 atoms): 47 to 100 s each on 16 vCPUs (AMD EPYC).", "BEEF-vdW single points on a crystal at several volumes in VASP, 2 runs (2 to 6 atoms): 263 to 478 s each on 16 vCPUs (AMD EPYC, Intel Xeon).", "r²SCAN+rVV10 single points on a crystal at several volumes in VASP, 2 runs (2 to 6 atoms): 166 to 345 s each on 16 vCPUs (AMD EPYC, Intel Xeon).", "a search with the learned potential PET-MAD, 5 runs (90 atoms): 65 to 99 s each on 16 vCPUs (AMD EPYC).", "rev-vdW-DF2 relaxation of a slab in VASP, with the learned potential PET-MAD choosing the steps, 9 runs (90 atoms): 694 to 1,611 s each on 16 vCPUs (AMD EPYC, Intel Xeon).", "rev-vdW-DF2 single point on a slab in VASP, with Bader's charges by critic2, 5 runs (90 atoms): 814 to 1,184 s each on 16 vCPUs (AMD EPYC).", "RPBE, BEEF-vdW and r²SCAN+rVV10 single points on a slab in VASP, 5 runs (90 atoms): 5,517 to 10,285 s each on 16 vCPUs (AMD EPYC, Intel Xeon).", "rev-vdW-DF2 test for spin in VASP, 5 runs (90 atoms): 1,251 to 1,578 s each on 16 vCPUs (AMD EPYC, Intel Xeon).", "rev-vdW-DF2 relaxation of a molecule, and its single points in four functionals, in VASP, 2 runs (2 to 4 atoms): 132 to 197 s each on 16 vCPUs (AMD EPYC, Intel Xeon)."]}